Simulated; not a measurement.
{"material": "NiSi₂ on CdSe(000-1)", "family": "semiconductors under one contact", "design": {"semiconductor": "CdSe", "face": "(000-1)", "contact": "NiSi2"}, "name": "NiSi₂ on CdSe(000-1)", "semiconductor": "CdSe", "semiconductor_face": "(000-1)", "contact": "NiSi2", "contact_structure": "fluorite type", "contact_space_group": "Fm-3m", "spin": "none, so any magnetic order is left out", "terminating_element": null, "segregated_element": null, "method": "Periodic cells of alternating semiconductor and contact, each with two interfaces and its own orientation of the contact, which takes the strain. The learned potential PET-MAD chose each cell's endings and arrangement. Our DFT code then relaxed all but the semiconductor's middle in r²SCAN (PAW, 480 eV). A barrier joins r²SCAN's Fermi level to the bulk's HSE06 band edges through the electrostatic potential in that middle, with spin–orbit coupling in the valence edge. It is the named face's, and the interface energy is the mean of that face's and the opposite one's. The interface energy is against the bulk semiconductor and the strained contact, whose strain energy is the learned potential's, at the chemical potentials given, which are in the middle of any range that is left free, and against the pure element for any added atoms. That with no reservoir has each cell at the potentials that favour it least, of those that the two crystals allow. A relaxation has settled once its forces are under 0.12 eV/Å and the next step promises under 0.03 eV, or once they are under 0.35 eV/Å and two steps have gained under 0.03 eV.", "check_against_measurements": {"summary": "The calculated electron barriers were compared with 84 published values, for cleanly laid metals and a few silicides on 16 semiconductors, and their difference between two semiconductors under one contact was 0.42 eV off (root mean square), or 0.38 eV without two partly finished cases. Diamond, SiC, GaN and ZnO were then set aside, as their barriers had been 0.6 to 1.2 eV off in separate checks of changing the contact, and on the other eleven it was 0.30 eV off, against 0.58 eV for predicting none, with barriers that were 0.16 eV too low on average, and nearly 0.4 eV on ZnS, ZnTe and CdTe. The difference between two contacts on one III–V crystal was worse than predicting none, and so was that between two nitrides or other such compounds on Si or Ge. On Ge, counting a later comparison, six of the seven contacts that were calculated under 0.35 eV measure 0.49 to 0.60. The ordered alloys, InAs, GaSb, AlSb, AlP, BP, BAs, BeTe, CdSe, the polar faces of CdS, compound contacts on any of these but Si and Ge, hole barriers, interface energies and the effect of changing the face are unchecked.", "properties": {"electron barrier": {"bar": "missed, with an error in a change of 0.42 eV, against a bar of 0.40 and 1.50 for predicting no change, once two partly finished cases are counted", "least_change_taken_as_resolved": "0.45 eV"}}, "failed": {"a barrier's change between two contacts on one III–V crystal": "an error in a change of 0.22 eV, against a bar of 0.40 and 0.17 for predicting no change", "a barrier's change between two nitrides or other such compounds on Si or Ge": "an error in a change of 0.36 eV, against a bar of 0.40 and 0.26 for predicting no change"}}, "notes": ["on this polar face the barrier is rough, as the potential's slope in the semiconductor's middle is followed in a straight line to the face", "every interface is clean and at 0 K; the search lets the outer 3 to 4 Å of each crystal mix, which for a reactive metal can take up most or all of the contact, as that may be only 11 Å thick", "the search is short and can miss the lowest arrangement, and the barriers have no image lowering or band bending", "the k-mesh is shifted to leave out the zone's centre, so states at a band's very edge aren't sampled; a negative barrier means that the Fermi level lies in the band, and its size is rough", "VASP supplied the band edges' small steps from the k-mesh to the true extrema, and the spin–orbit shift", "the search could add or remove outer atoms, so the element that meets the contact needn't be the one that usually ends this face"], "caution": "Some of these results are doubtful; see the notes after them.", "electron_barrier_eV": 0.6, "hole_barrier_eV": 0.81, "hse06_band_gap_eV": 1.41, "interface_energy_J_per_m2": 0.95, "interface_energy_with_no_reservoir_J_per_m2": 1.49, "values_are": "means over the cells", "cells_without_a_result": 0, "barrier_standard_error_eV": 0.32, "barrier_standard_error_is": "from these cells' scatter", "chemical_potentials_against_the_elements_eV": {"Cd": -0.76, "Se": -0.76, "Ni": -0.53, "Si": -0.26}, "cells": [{"contact_face": "(111)", "contact_strains_percent": [-1.2, -1.2], "area_angstrom2": 49.1, "formula": "Cd20Ni20Se24Si35", "electron_barrier_eV": 1.19, "hole_barrier_eV": 0.22, "interface_energy_J_per_m2": 0.88, "rough_electron_barrier_at_the_opposite_face_eV": -0.43, "k_mesh": [4, 4, 1], "largest_force_eV_per_angstrom": 0.05, "relaxation_settled": true, "thickest_mixed_layer_angstrom": 0.0, "contact_atoms": 55, "contact_atoms_over_3.6_angstrom_from_the_semiconductors": 41, "structure_from_the_learned_potential": {"lattice_angstrom": [[6.519, 3.764, 0.0], [-6.519, 3.764, 0.0], [-2.171, 2.491, 41.185]], "species": ["Ni", "Ni", "Ni", "Ni", "Si", "Si", "Si", "Si", "Si", "Si", "Si", "Ni", "Ni", "Ni", "Ni", "Se", "Se", "Se", "Cd", "Cd", "Cd", "Se", "Se", "Se", "Cd", "Cd", "Cd", "Se", "Se", "Se", "Cd", "Cd", "Cd", "Se", "Se", "Se", "Cd", "Cd", "Cd", "Se", "Se", "Se", "Cd", "Cd", "Cd", "Se", "Se", "Se", "Cd", "Cd", "Cd", "Se", "Se", "Se", "Cd", "Cd", "Se", "Se", "Se", "Si", "Si", "Si", "Si", "Ni", "Ni", "Ni", "Ni", "Si", "Si", "Si", "Si", "Si", "Si", "Si", "Si", "Ni", "Ni", "Ni", "Ni", "Si", "Si", "Si", "Si", "Si", "Si", "Si", "Si", "Ni", "Ni", "Ni", "Ni", "Si", "Si", "Si", "Si", "Si", "Si", "Si", "Si"], "cartesian_positions_angstrom": [[-4.346, 5.02, -15.998], [-1.093, 3.15, -15.97], [2.164, 5.01, -15.97], [-1.076, 6.905, -15.97], [3.244, 3.093, -15.117], [-3.292, 3.174, -15.116], [0.05, 1.267, -15.114], [-0.001, 5.021, -15.079], [-1.148, 3.076, -13.617], [5.415, 3.222, -13.619], [2.26, 4.994, -13.616], [3.278, 3.103, -12.895], [0.02, 1.286, -12.89], [-3.294, 3.14, -12.892], [0.002, 5.018, -12.853], [-5.456, 3.207, -11.806], [1.162, 3.12, -11.807], [-2.22, 4.963, -11.806], [2.132, 3.735, -9.276], [-6.476, 3.744, -9.282], [-2.176, 3.817, -9.281], [2.171, 1.254, -8.393], [-2.174, 1.258, -8.577], [-0.0, 5.021, -8.403], [2.173, 1.255, -5.757], [-2.173, 1.255, -5.757], [0.0, 5.018, -5.757], [-2.173, 3.764, -4.877], [0.0, 0.0, -4.877], [2.173, 3.764, -4.877], [-2.173, 3.764, -2.212], [0.0, 0.0, -2.212], [2.173, 3.764, -2.212], [2.173, 1.255, -1.332], [-2.173, 1.255, -1.332], [0.0, 5.018, -1.332], [2.173, 1.255, 1.332], [-2.173, 1.255, 1.332], [0.0, 5.018, 1.332], [-2.173, 3.764, 2.212], [0.0, 0.0, 2.212], [2.173, 3.764, 2.212], [-2.173, 3.764, 4.877], [0.0, 0.0, 4.877], [2.173, 3.764, 4.877], [2.173, 1.255, 5.757], [-2.173, 1.255, 5.757], [0.0, 5.018, 5.757], [2.183, 1.425, 8.433], [-2.336, 1.165, 8.432], [0.146, 4.911, 8.43], [-0.003, 7.519, 9.105], [-2.176, 3.754, 9.178], [2.169, 3.756, 9.606], [-0.0, 7.515, 11.666], [-2.17, 3.752, 11.753], [-4.371, 2.814, 12.911], [-1.887, 6.126, 12.911], [-0.259, 2.315, 12.912], [-4.392, 3.686, 15.035], [-1.008, 1.874, 15.039], [-1.131, 5.706, 15.039], [2.166, 3.754, 15.178], [3.357, 5.581, 15.935], [-3.364, 5.575, 15.935], [-0.011, 3.871, 15.941], [-0.005, 7.52, 15.99], [-2.18, 3.754, 16.562], [1.157, 5.67, 16.631], [4.332, 3.673, 16.629], [1.016, 1.922, 16.634], [3.279, 5.627, 18.201], [-3.278, 5.615, 18.202], [-0.009, 3.772, 18.207], [-0.002, 7.515, 18.235], [1.101, 5.64, 19.024], [4.338, 3.733, 19.02], [-2.18, 3.751, 19.02], [1.072, 1.88, 19.025], [-1.098, 1.867, 19.777], [-4.346, 3.759, 19.79], [2.171, 3.751, 19.779], [-1.084, 5.624, 19.778], [1.092, 5.634, 21.34], [4.344, 3.745, 21.337], [-2.176, 3.748, 21.341], [1.086, 1.87, 21.34], [-1.087, 5.63, 22.109], [2.174, 3.751, 22.114], [-4.348, 3.753, 22.137], [-1.09, 1.863, 22.109], [3.262, 5.63, 22.913], [-0.005, 7.51, 22.911], [-0.0, 3.746, 22.904], [-3.257, 5.636, 22.912], [-1.085, 5.62, 24.466], [2.17, 3.754, 24.469], [-4.344, 3.749, 24.504], [-1.076, 1.868, 24.466]]}, "structure_relaxed_in_r2scan": {"lattice_angstrom": [[6.519, 3.764, 0.0], [-6.519, 3.764, 0.0], [-2.176, 2.491, 41.202]], "species": ["Ni", "Ni", "Ni", "Ni", "Si", "Si", "Si", "Si", "Si", "Si", "Si", "Ni", "Ni", "Ni", "Ni", "Se", "Se", "Se", "Cd", "Cd", "Cd", "Se", "Se", "Se", "Cd", "Cd", "Cd", "Se", "Se", "Se", "Cd", "Cd", "Cd", "Se", "Se", "Se", "Cd", "Cd", "Cd", "Se", "Se", "Se", "Cd", "Cd", "Cd", "Se", "Se", "Se", "Cd", "Cd", "Cd", "Se", "Se", "Se", "Cd", "Cd", "Se", "Se", "Se", "Si", "Si", "Si", "Si", "Ni", "Ni", "Ni", "Ni", "Si", "Si", "Si", "Si", "Si", "Si", "Si", "Si", "Ni", "Ni", "Ni", "Ni", "Si", "Si", "Si", "Si", "Si", "Si", "Si", "Si", "Ni", "Ni", "Ni", "Ni", "Si", "Si", "Si", "Si", "Si", "Si", "Si", "Si"], "cartesian_positions_angstrom": [[-4.341, 5.018, -15.993], [-1.091, 3.152, -15.965], [2.164, 5.002, -15.974], [-1.067, 6.913, -15.967], [3.257, 3.094, -15.128], [-3.29, 3.166, -15.128], [0.055, 1.276, -15.12], [0.004, 5.022, -15.086], [-1.157, 3.091, -13.618], [5.423, 3.226, -13.62], [2.248, 4.983, -13.631], [3.274, 3.089, -12.899], [0.026, 1.301, -12.886], [-3.32, 3.142, -12.898], [-0.004, 5.022, -12.848], [-5.485, 3.215, -11.794], [1.176, 3.148, -11.796], [-2.219, 4.932, -11.798], [2.141, 3.741, -9.288], [-6.482, 3.75, -9.292], [-2.172, 3.805, -9.296], [2.176, 1.256, -8.389], [-2.173, 1.258, -8.557], [0.003, 5.022, -8.394], [2.173, 1.255, -5.757], [-2.173, 1.255, -5.757], [0.0, 5.018, -5.757], [-2.173, 3.764, -4.877], [0.0, 0.0, -4.877], [2.173, 3.764, -4.877], [-2.173, 3.764, -2.212], [0.0, 0.0, -2.212], [2.173, 3.764, -2.212], [2.173, 1.255, -1.332], [-2.173, 1.255, -1.332], [0.0, 5.018, -1.332], [2.173, 1.255, 1.332], [-2.173, 1.255, 1.332], [0.0, 5.018, 1.332], [-2.173, 3.764, 2.212], [0.0, 0.0, 2.212], [2.173, 3.764, 2.212], [-2.173, 3.764, 4.877], [0.0, 0.0, 4.877], [2.173, 3.764, 4.877], [2.173, 1.255, 5.757], [-2.173, 1.255, 5.757], [0.0, 5.018, 5.757], [2.183, 1.423, 8.442], [-2.333, 1.169, 8.44], [0.144, 4.913, 8.439], [-0.002, 7.519, 9.095], [-2.175, 3.754, 9.173], [2.171, 3.757, 9.604], [-0.005, 7.514, 11.669], [-2.177, 3.746, 11.766], [-4.379, 2.795, 12.91], [-1.907, 6.132, 12.9], [-0.247, 2.318, 12.897], [-4.384, 3.694, 15.032], [-1.012, 1.884, 15.029], [-1.136, 5.689, 15.023], [2.167, 3.761, 15.16], [3.348, 5.59, 15.942], [-3.34, 5.587, 15.945], [-0.002, 3.854, 15.954], [0.001, 7.515, 15.976], [-2.172, 3.753, 16.55], [1.159, 5.678, 16.614], [4.355, 3.681, 16.607], [1.026, 1.909, 16.61], [3.288, 5.627, 18.188], [-3.276, 5.612, 18.19], [-0.004, 3.78, 18.198], [-0.002, 7.516, 18.212], [1.11, 5.652, 19.04], [4.339, 3.725, 19.026], [-2.179, 3.75, 19.034], [1.067, 1.881, 19.032], [-1.105, 1.859, 19.767], [-4.346, 3.769, 19.791], [2.171, 3.755, 19.773], [-1.08, 5.625, 19.771], [1.089, 5.638, 21.338], [4.34, 3.741, 21.324], [-2.182, 3.746, 21.335], [1.081, 1.874, 21.334], [-1.091, 5.628, 22.119], [2.173, 3.753, 22.125], [-4.352, 3.759, 22.167], [-1.094, 1.859, 22.115], [3.26, 5.629, 22.928], [-0.013, 7.508, 22.927], [-0.004, 3.746, 22.92], [-3.26, 5.643, 22.931], [-1.092, 5.617, 24.468], [2.173, 3.758, 24.472], [-4.349, 3.753, 24.516], [-1.079, 1.865, 24.468]]}}, {"contact_face": "(100)", "contact_strains_percent": [-1.2, -4.9], "area_angstrom2": 81.8, "formula": "Cd35Ni31Se41Si48", "electron_barrier_eV": 0.09, "hole_barrier_eV": 1.32, "interface_energy_J_per_m2": 0.78, "rough_electron_barrier_at_the_opposite_face_eV": 0.41, "k_mesh": [4, 4, 1], "largest_force_eV_per_angstrom": 0.034, "relaxation_settled": true, "thickest_mixed_layer_angstrom": 0.0, "contact_atoms": 79, "contact_atoms_over_3.6_angstrom_from_the_semiconductors": 59, "structure_from_the_learned_potential": {"lattice_angstrom": [[6.519, 3.764, 0.0], [-8.692, 7.528, 0.0], [2.244, -3.161, 39.074]], "species": ["Ni", "Ni", "Ni", "Ni", "Ni", "Ni", "Si", "Si", "Si", "Si", "Si", "Si", "Si", "Si", "Si", "Si", "Si", "Si", "Ni", "Ni", "Ni", "Ni", "Ni", "Ni", "Ni", "Se", "Se", "Se", "Se", "Se", "Se", "Cd", "Cd", "Cd", "Cd", "Cd", "Se", "Se", "Se", "Se", "Se", "Cd", "Cd", "Cd", "Cd", "Cd", "Se", "Se", "Se", "Se", "Se", "Cd", "Cd", "Cd", "Cd", "Cd", "Se", "Se", "Se", "Se", "Se", "Cd", "Cd", "Cd", "Cd", "Cd", "Se", "Se", "Se", "Se", "Se", "Cd", "Cd", "Cd", "Cd", "Cd", "Se", "Se", "Se", "Se", "Se", "Cd", "Cd", "Cd", "Cd", "Cd", "Se", "Se", "Se", "Se", "Se", "Cd", "Cd", "Cd", "Cd", "Cd", "Se", "Se", "Se", "Se", "Se", "Ni", "Ni", "Ni", "Ni", "Ni", "Ni", "Si", "Si", "Si", "Si", "Si", "Si", "Si", "Si", "Si", "Si", "Si", "Si", "Ni", "Ni", "Ni", "Ni", "Ni", "Ni", "Si", "Si", "Si", "Si", "Si", "Si", "Si", "Si", "Si", "Si", "Si", "Si", "Ni", "Ni", "Ni", "Ni", "Ni", "Ni", "Si", "Si", "Si", "Si", "Si", "Si", "Si", "Si", "Si", "Si", "Si", "Si"], "cartesian_positions_angstrom": [[-3.414, 6.607, -15.901], [1.615, 5.425, -15.896], [-0.186, 8.536, -15.872], [-1.626, 3.5, -15.871], [0.19, 0.358, -15.855], [3.451, 2.246, -15.826], [-0.007, 4.455, -14.512], [-5.06, 5.687, -14.518], [-1.795, 7.563, -14.513], [3.258, 6.347, -14.501], [1.766, 1.275, -14.474], [5.128, 3.215, -14.465], [2.498, 3.897, -14.474], [-4.291, 8.127, -14.466], [0.723, 6.965, -14.405], [-2.528, 5.064, -14.393], [-1.075, 10.076, -14.368], [-0.727, 1.945, -14.391], [-5.939, 7.233, -13.163], [0.888, 2.913, -13.166], [-0.896, 6.007, -13.166], [-2.69, 9.095, -13.152], [-4.17, 4.141, -13.16], [4.151, 4.8, -13.151], [3.438, 2.257, -13.149], [0.836, 6.758, -11.73], [2.474, 3.908, -11.702], [-4.315, 8.148, -11.683], [-2.638, 5.264, -11.721], [-0.974, 9.923, -11.686], [-0.742, 1.998, -11.642], [0.033, 0.113, -9.688], [-2.014, 3.705, -9.569], [0.003, 7.672, -9.304], [-4.291, 7.532, -8.964], [2.217, 3.804, -8.96], [2.133, 1.24, -8.414], [-4.244, 4.974, -8.432], [-2.141, 8.925, -8.424], [4.445, 5.05, -8.419], [-0.014, 5.083, -8.431], [2.173, 1.255, -5.757], [-4.346, 5.018, -5.757], [-2.173, 8.782, -5.757], [4.346, 5.018, -5.757], [0.0, 5.018, -5.757], [-4.346, 7.528, -4.877], [-2.173, 3.764, -4.877], [0.0, 7.528, -4.877], [0.0, 0.0, -4.877], [2.173, 3.764, -4.877], [-4.346, 7.528, -2.212], [-2.173, 3.764, -2.212], [0.0, 7.528, -2.212], [0.0, 0.0, -2.212], [2.173, 3.764, -2.212], [2.173, 1.255, -1.332], [-4.346, 5.018, -1.332], [-2.173, 8.782, -1.332], [4.346, 5.018, -1.332], [0.0, 5.018, -1.332], [2.173, 1.255, 1.332], [-4.346, 5.018, 1.332], [-2.173, 8.782, 1.332], [4.346, 5.018, 1.332], [0.0, 5.018, 1.332], [-4.346, 7.528, 2.212], [-2.173, 3.764, 2.212], [0.0, 7.528, 2.212], [0.0, 0.0, 2.212], [2.173, 3.764, 2.212], [-4.346, 7.528, 4.877], [-2.173, 3.764, 4.877], [0.0, 7.528, 4.877], [0.0, 0.0, 4.877], [2.173, 3.764, 4.877], [2.173, 1.255, 5.757], [-4.346, 5.018, 5.757], [-2.173, 8.782, 5.757], [4.346, 5.018, 5.757], [0.0, 5.018, 5.757], [2.208, 1.272, 8.39], [-4.345, 5.06, 8.396], [-2.211, 8.758, 8.407], [4.308, 4.996, 8.406], [0.037, 4.992, 8.396], [0.018, 0.01, 9.206], [0.004, 7.525, 9.218], [-2.172, 3.765, 9.225], [2.166, 3.737, 9.402], [-4.372, 7.532, 9.402], [0.056, 0.035, 11.819], [0.043, 7.543, 11.839], [-2.138, 3.791, 11.848], [2.202, 3.811, 12.078], [-4.292, 7.53, 12.08], [-2.107, 8.848, 12.704], [4.436, 5.04, 12.716], [-4.307, 4.952, 12.833], [-0.037, 5.088, 12.831], [2.117, 1.224, 13.135], [-2.278, 9.113, 15.011], [4.586, 4.747, 15.024], [-5.644, 7.402, 15.005], [1.424, 2.692, 15.017], [-3.807, 4.2, 15.017], [-0.435, 5.891, 15.019], [-3.911, 8.205, 16.226], [2.987, 3.784, 16.243], [-7.201, 6.302, 16.236], [-0.304, 1.884, 16.247], [1.144, 6.924, 16.231], [-2.12, 5.048, 16.229], [-3.188, 10.69, 16.318], [-2.856, 2.578, 16.283], [-1.362, 7.523, 16.286], [-4.691, 5.762, 16.318], [0.478, 4.341, 16.318], [2.248, 1.283, 16.505], [0.248, 8.511, 17.733], [-1.194, 3.476, 17.725], [-3.021, 6.63, 17.727], [2.063, 5.355, 17.733], [-8.081, 7.856, 17.786], [-4.8, 9.751, 17.784], [-4.637, 5.68, 19.042], [-6.44, 8.804, 19.096], [0.43, 4.422, 19.037], [-1.381, 7.558, 19.032], [-3.183, 10.685, 19.08], [-2.828, 2.544, 19.031], [-2.104, 5.052, 19.086], [-3.9, 8.175, 19.137], [2.971, 3.802, 19.114], [1.156, 6.933, 19.096], [-7.168, 6.287, 19.141], [-0.3, 1.917, 19.113], [-2.275, 9.111, 20.498], [4.596, 4.742, 20.464], [-3.726, 4.113, 20.466], [-5.529, 7.233, 20.498], [1.338, 2.86, 20.461], [-0.48, 5.996, 20.463], [-3.905, 8.182, 21.836], [2.961, 3.814, 21.79], [1.157, 6.934, 21.8], [-7.165, 6.292, 21.828], [-0.282, 1.899, 21.787], [-2.097, 5.047, 21.817], [-1.372, 7.548, 21.916], [-3.184, 10.703, 21.886], [-2.826, 2.538, 21.884], [-4.624, 5.668, 21.916], [-6.452, 8.817, 21.89], [0.44, 4.426, 21.879]]}, "structure_relaxed_in_r2scan": {"lattice_angstrom": [[6.519, 3.764, 0.0], [-8.692, 7.528, 0.0], [2.229, -3.164, 39.099]], "species": ["Ni", "Ni", "Ni", "Ni", "Ni", "Ni", "Si", "Si", "Si", "Si", "Si", "Si", "Si", "Si", "Si", "Si", "Si", "Si", "Ni", "Ni", "Ni", "Ni", "Ni", "Ni", "Ni", "Se", "Se", "Se", "Se", "Se", "Se", "Cd", "Cd", "Cd", "Cd", "Cd", "Se", "Se", "Se", "Se", "Se", "Cd", "Cd", "Cd", "Cd", "Cd", "Se", "Se", "Se", "Se", "Se", "Cd", "Cd", "Cd", "Cd", "Cd", "Se", "Se", "Se", "Se", "Se", "Cd", "Cd", "Cd", "Cd", "Cd", "Se", "Se", "Se", "Se", "Se", "Cd", "Cd", "Cd", "Cd", "Cd", "Se", "Se", "Se", "Se", "Se", "Cd", "Cd", "Cd", "Cd", "Cd", "Se", "Se", "Se", "Se", "Se", "Cd", "Cd", "Cd", "Cd", "Cd", "Se", "Se", "Se", "Se", "Se", "Ni", "Ni", "Ni", "Ni", "Ni", "Ni", "Si", "Si", "Si", "Si", "Si", "Si", "Si", "Si", "Si", "Si", "Si", "Si", "Ni", "Ni", "Ni", "Ni", "Ni", "Ni", "Si", "Si", "Si", "Si", "Si", "Si", "Si", "Si", "Si", "Si", "Si", "Si", "Ni", "Ni", "Ni", "Ni", "Ni", "Ni", "Si", "Si", "Si", "Si", "Si", "Si", "Si", "Si", "Si", "Si", "Si", "Si"], "cartesian_positions_angstrom": [[-3.405, 6.605, -15.898], [1.62, 5.428, -15.891], [-0.174, 8.53, -15.884], [-1.619, 3.508, -15.881], [0.197, 0.361, -15.855], [3.458, 2.247, -15.816], [-0.006, 4.457, -14.495], [-5.056, 5.683, -14.505], [-1.78, 7.566, -14.497], [3.269, 6.356, -14.487], [1.768, 1.27, -14.458], [5.148, 3.221, -14.445], [2.498, 3.917, -14.455], [-4.274, 8.114, -14.449], [0.729, 6.974, -14.395], [-2.518, 5.062, -14.383], [-1.062, 10.071, -14.385], [-0.723, 1.957, -14.406], [-5.939, 7.228, -13.152], [0.889, 2.906, -13.157], [-0.888, 6.011, -13.146], [-2.668, 9.103, -13.14], [-4.162, 4.145, -13.142], [4.172, 4.809, -13.143], [3.447, 2.26, -13.2], [0.849, 6.748, -11.723], [2.486, 3.908, -11.713], [-4.305, 8.16, -11.696], [-2.633, 5.277, -11.714], [-0.966, 9.928, -11.686], [-0.728, 1.997, -11.656], [0.018, 0.109, -9.704], [-2.013, 3.69, -9.582], [-0.014, 7.674, -9.315], [-4.301, 7.509, -8.971], [2.197, 3.793, -8.964], [2.128, 1.227, -8.405], [-4.248, 4.956, -8.422], [-2.155, 8.918, -8.414], [4.436, 5.041, -8.41], [-0.022, 5.085, -8.42], [2.173, 1.255, -5.757], [-4.346, 5.018, -5.757], [-2.173, 8.782, -5.757], [4.346, 5.018, -5.757], [0.0, 5.018, -5.757], [-4.346, 7.528, -4.877], [-2.173, 3.764, -4.877], [0.0, 7.528, -4.877], [0.0, 0.0, -4.877], [2.173, 3.764, -4.877], [-4.346, 7.528, -2.212], [-2.173, 3.764, -2.212], [0.0, 7.528, -2.212], [0.0, 0.0, -2.212], [2.173, 3.764, -2.212], [2.173, 1.255, -1.332], [-4.346, 5.018, -1.332], [-2.173, 8.782, -1.332], [4.346, 5.018, -1.332], [0.0, 5.018, -1.332], [2.173, 1.255, 1.332], [-4.346, 5.018, 1.332], [-2.173, 8.782, 1.332], [4.346, 5.018, 1.332], [0.0, 5.018, 1.332], [-4.346, 7.528, 2.212], [-2.173, 3.764, 2.212], [0.0, 7.528, 2.212], [0.0, 0.0, 2.212], [2.173, 3.764, 2.212], [-4.346, 7.528, 4.877], [-2.173, 3.764, 4.877], [0.0, 7.528, 4.877], [0.0, 0.0, 4.877], [2.173, 3.764, 4.877], [2.173, 1.255, 5.757], [-4.346, 5.018, 5.757], [-2.173, 8.782, 5.757], [4.346, 5.018, 5.757], [0.0, 5.018, 5.757], [2.205, 1.272, 8.396], [-4.34, 5.064, 8.403], [-2.205, 8.768, 8.417], [4.317, 4.998, 8.417], [0.042, 4.995, 8.404], [0.023, 0.014, 9.203], [0.009, 7.529, 9.192], [-2.166, 3.768, 9.202], [2.171, 3.738, 9.38], [-4.367, 7.536, 9.377], [0.082, 0.051, 11.841], [0.063, 7.563, 11.829], [-2.11, 3.795, 11.84], [2.215, 3.824, 12.067], [-4.269, 7.533, 12.063], [-2.097, 8.856, 12.678], [4.444, 5.041, 12.693], [-4.281, 4.959, 12.82], [-0.017, 5.108, 12.816], [2.155, 1.239, 13.138], [-2.263, 9.086, 15.01], [4.579, 4.772, 15.027], [-5.644, 7.386, 15.023], [1.415, 2.692, 15.039], [-3.814, 4.216, 15.03], [-0.427, 5.871, 15.033], [-3.901, 8.194, 16.227], [2.986, 3.798, 16.245], [-7.198, 6.282, 16.242], [-0.317, 1.898, 16.258], [1.145, 6.922, 16.24], [-2.12, 5.048, 16.243], [-3.192, 10.686, 16.279], [-2.865, 2.588, 16.289], [-1.359, 7.507, 16.291], [-4.692, 5.755, 16.343], [0.474, 4.34, 16.34], [2.249, 1.278, 16.51], [0.24, 8.502, 17.761], [-1.205, 3.478, 17.754], [-3.021, 6.628, 17.753], [2.061, 5.357, 17.761], [-8.085, 7.85, 17.783], [-4.801, 9.749, 17.779], [-4.641, 5.675, 19.064], [-6.441, 8.801, 19.109], [0.422, 4.426, 19.064], [-1.39, 7.56, 19.058], [-3.188, 10.682, 19.087], [-2.83, 2.539, 19.058], [-2.11, 5.052, 19.109], [-3.906, 8.177, 19.148], [2.971, 3.797, 19.12], [1.151, 6.932, 19.121], [-7.175, 6.285, 19.155], [-0.304, 1.912, 19.117], [-2.288, 9.114, 20.526], [4.596, 4.731, 20.484], [-3.729, 4.111, 20.499], [-5.534, 7.231, 20.524], [1.334, 2.856, 20.477], [-0.491, 5.996, 20.499], [-3.912, 8.183, 21.869], [2.956, 3.811, 21.81], [1.152, 6.933, 21.832], [-7.173, 6.291, 21.855], [-0.285, 1.895, 21.807], [-2.105, 5.046, 21.852], [-1.387, 7.545, 21.948], [-3.194, 10.702, 21.91], [-2.828, 2.532, 21.899], [-4.627, 5.672, 21.947], [-6.458, 8.82, 21.908], [0.433, 4.418, 21.894]]}}, {"contact_face": "(110)", "contact_strains_percent": [0.9, -1.2], "area_angstrom2": 81.8, "formula": "Cd40Ni30Se40Si56", "electron_barrier_eV": 0.53, "hole_barrier_eV": 0.89, "interface_energy_J_per_m2": 1.18, "rough_electron_barrier_at_the_opposite_face_eV": 0.63, "k_mesh": [4, 4, 1], "largest_force_eV_per_angstrom": 0.057, "relaxation_settled": true, "thickest_mixed_layer_angstrom": 0.0, "contact_atoms": 86, "contact_atoms_over_3.6_angstrom_from_the_semiconductors": 63, "structure_from_the_learned_potential": {"lattice_angstrom": [[6.519, 3.764, 0.0], [-8.692, 7.528, 0.0], [-2.122, -0.494, 42.598]], "species": ["Ni", "Ni", "Ni", "Ni", "Si", "Si", "Si", "Si", "Si", "Si", "Si", "Si", "Ni", "Ni", "Ni", "Ni", "Si", "Si", "Si", "Si", "Si", "Si", "Si", "Si", "Cd", "Cd", "Cd", "Cd", "Cd", "Se", "Se", "Se", "Se", "Se", "Cd", "Cd", "Cd", "Cd", "Cd", "Se", "Se", "Se", "Se", "Se", "Cd", "Cd", "Cd", "Cd", "Cd", "Se", "Se", "Se", "Se", "Se", "Cd", "Cd", "Cd", "Cd", "Cd", "Se", "Se", "Se", "Se", "Se", "Cd", "Cd", "Cd", "Cd", "Cd", "Se", "Se", "Se", "Se", "Se", "Cd", "Cd", "Cd", "Cd", "Cd", "Se", "Se", "Se", "Se", "Se", "Cd", "Cd", "Cd", "Cd", "Cd", "Se", "Se", "Se", "Se", "Se", "Cd", "Cd", "Cd", "Cd", "Cd", "Se", "Se", "Se", "Se", "Se", "Ni", "Ni", "Ni", "Ni", "Ni", "Si", "Si", "Si", "Si", "Si", "Si", "Si", "Si", "Ni", "Si", "Si", "Si", "Si", "Si", "Si", "Si", "Si", "Ni", "Ni", "Ni", "Ni", "Si", "Si", "Si", "Si", "Si", "Si", "Si", "Si", "Ni", "Ni", "Ni", "Ni", "Si", "Si", "Si", "Si", "Si", "Si", "Si", "Si", "Ni", "Ni", "Ni", "Ni", "Si", "Si", "Si", "Si", "Si", "Si", "Si", "Si", "Ni", "Ni", "Ni", "Ni"], "cartesian_positions_angstrom": [[1.896, 2.244, -17.414], [5.157, 4.12, -17.413], [-4.077, 5.07, -17.398], [-0.824, 6.949, -17.368], [-7.733, 7.643, -17.309], [1.498, 6.708, -17.295], [0.13, 9.079, -17.297], [2.843, 4.377, -17.305], [-0.418, 2.484, -17.278], [-4.481, 9.524, -17.282], [-1.758, 4.813, -17.253], [-3.142, 7.206, -17.256], [-7.063, 6.479, -15.49], [2.168, 5.541, -15.489], [-1.074, 3.624, -15.438], [-3.824, 8.391, -15.434], [4.515, 5.233, -15.389], [1.265, 3.357, -15.389], [-6.163, 8.666, -15.387], [-2.885, 10.552, -15.39], [-0.169, 5.814, -15.371], [-1.474, 8.087, -15.366], [-3.447, 3.949, -15.371], [-4.729, 6.173, -15.365], [-2.098, 6.327, -13.008], [-4.372, 9.878, -13.013], [-0.142, 2.514, -13.002], [2.115, 6.225, -12.901], [-6.563, 6.236, -12.883], [2.162, 3.667, -12.025], [6.444, 3.769, -12.005], [-2.243, 3.818, -11.972], [-4.332, 7.436, -11.933], [0.015, 7.52, -11.872], [2.185, 3.738, -9.364], [-0.021, 0.021, -9.344], [-2.178, 3.765, -9.307], [-4.352, 7.523, -9.271], [-0.012, 7.513, -9.212], [2.156, 1.246, -8.423], [-4.346, 5.014, -8.401], [-2.188, 8.806, -8.416], [4.325, 5.019, -8.428], [0.013, 4.984, -8.42], [2.173, 1.255, -5.757], [-4.346, 5.018, -5.757], [-2.173, 8.782, -5.757], [4.346, 5.018, -5.757], [0.0, 5.018, -5.757], [-4.346, 7.528, -4.877], [-2.173, 3.764, -4.877], [0.0, 7.528, -4.877], [0.0, 0.0, -4.877], [2.173, 3.764, -4.877], [-4.346, 7.528, -2.212], [-2.173, 3.764, -2.212], [0.0, 7.528, -2.212], [0.0, 0.0, -2.212], [2.173, 3.764, -2.212], [2.173, 1.255, -1.332], [-4.346, 5.018, -1.332], [-2.173, 8.782, -1.332], [4.346, 5.018, -1.332], [0.0, 5.018, -1.332], [2.173, 1.255, 1.332], [-4.346, 5.018, 1.332], [-2.173, 8.782, 1.332], [4.346, 5.018, 1.332], [0.0, 5.018, 1.332], [-4.346, 7.528, 2.212], [-2.173, 3.764, 2.212], [0.0, 7.528, 2.212], [0.0, 0.0, 2.212], [2.173, 3.764, 2.212], [-4.346, 7.528, 4.877], [-2.173, 3.764, 4.877], [0.0, 7.528, 4.877], [0.0, 0.0, 4.877], [2.173, 3.764, 4.877], [2.173, 1.255, 5.757], [-4.346, 5.018, 5.757], [-2.173, 8.782, 5.757], [4.346, 5.018, 5.757], [0.0, 5.018, 5.757], [2.182, 1.293, 8.394], [-4.374, 5.017, 8.443], [-2.133, 8.767, 8.394], [4.332, 4.994, 8.444], [0.01, 5.022, 8.4], [-2.161, 3.77, 9.242], [-8.65, 7.513, 9.251], [-4.337, 7.57, 9.252], [2.139, 3.754, 9.37], [-0.024, 7.501, 9.371], [-4.296, 7.697, 11.893], [-8.523, 7.491, 11.892], [-2.095, 3.812, 11.912], [2.122, 3.681, 12.065], [-0.096, 7.524, 12.066], [4.408, 4.987, 12.45], [-4.344, 5.092, 12.454], [0.01, 5.023, 13.093], [-2.208, 8.888, 13.107], [-6.447, 8.701, 13.109], [4.572, 4.747, 14.751], [-4.466, 5.354, 14.755], [0.043, 5.045, 15.589], [-2.595, 9.625, 15.612], [-5.998, 7.994, 15.614], [-0.174, 9.463, 15.688], [3.762, 2.648, 15.689], [0.271, 0.633, 15.696], [-3.66, 7.45, 15.699], [-2.357, 5.305, 15.742], [-0.931, 2.835, 15.74], [2.453, 4.794, 15.742], [1.032, 7.258, 15.747], [-3.208, 3.166, 15.889], [0.711, 3.893, 17.535], [-0.618, 6.199, 17.538], [-1.994, 8.583, 17.565], [2.091, 1.508, 17.568], [-5.287, 6.755, 17.558], [5.378, 3.337, 17.555], [-3.885, 4.33, 17.695], [3.979, 5.763, 17.694], [3.038, 3.623, 17.752], [0.311, 8.348, 17.754], [-0.217, 1.743, 17.756], [-2.945, 6.468, 17.76], [-0.901, 2.924, 19.581], [-3.615, 7.637, 19.585], [2.357, 4.805, 19.579], [-0.368, 9.513, 19.579], [0.463, 0.574, 19.578], [-2.265, 5.284, 19.586], [3.709, 2.45, 19.577], [0.994, 7.165, 19.581], [0.046, 5.045, 19.512], [-2.675, 9.756, 19.541], [-3.214, 3.162, 19.633], [-5.924, 7.858, 19.55], [-0.63, 6.215, 21.447], [5.344, 3.395, 21.453], [-3.894, 4.34, 21.497], [2.09, 1.504, 21.456], [0.719, 3.874, 21.448], [-1.996, 8.578, 21.449], [3.986, 5.746, 21.493], [-5.252, 6.691, 21.464], [0.313, 8.336, 21.478], [-0.221, 1.75, 21.478], [-2.941, 6.457, 21.489], [3.03, 3.628, 21.477], [-0.362, 9.512, 23.369], [-0.906, 2.931, 23.365], [-3.62, 7.628, 23.381], [2.351, 4.811, 23.364], [0.995, 7.16, 23.372], [0.457, 0.566, 23.361], [-2.266, 5.28, 23.384], [3.716, 2.448, 23.362], [-5.928, 7.861, 23.37], [0.042, 5.048, 23.34], [-2.669, 9.744, 23.34], [-3.215, 3.162, 23.393]]}, "structure_relaxed_in_r2scan": {"lattice_angstrom": [[6.519, 3.764, 0.0], [-8.692, 7.528, 0.0], [-2.104, -0.498, 42.59]], "species": ["Ni", "Ni", "Ni", "Ni", "Si", "Si", "Si", "Si", "Si", "Si", "Si", "Si", "Ni", "Ni", "Ni", "Ni", "Si", "Si", "Si", "Si", "Si", "Si", "Si", "Si", "Cd", "Cd", "Cd", "Cd", "Cd", "Se", "Se", "Se", "Se", "Se", "Cd", "Cd", "Cd", "Cd", "Cd", "Se", "Se", "Se", "Se", "Se", "Cd", "Cd", "Cd", "Cd", "Cd", "Se", "Se", "Se", "Se", "Se", "Cd", "Cd", "Cd", "Cd", "Cd", "Se", "Se", "Se", "Se", "Se", "Cd", "Cd", "Cd", "Cd", "Cd", "Se", "Se", "Se", "Se", "Se", "Cd", "Cd", "Cd", "Cd", "Cd", "Se", "Se", "Se", "Se", "Se", "Cd", "Cd", "Cd", "Cd", "Cd", "Se", "Se", "Se", "Se", "Se", "Cd", "Cd", "Cd", "Cd", "Cd", "Se", "Se", "Se", "Se", "Se", "Ni", "Ni", "Ni", "Ni", "Ni", "Si", "Si", "Si", "Si", "Si", "Si", "Si", "Si", "Ni", "Si", "Si", "Si", "Si", "Si", "Si", "Si", "Si", "Ni", "Ni", "Ni", "Ni", "Si", "Si", "Si", "Si", "Si", "Si", "Si", "Si", "Ni", "Ni", "Ni", "Ni", "Si", "Si", "Si", "Si", "Si", "Si", "Si", "Si", "Ni", "Ni", "Ni", "Ni", "Si", "Si", "Si", "Si", "Si", "Si", "Si", "Si", "Ni", "Ni", "Ni", "Ni"], "cartesian_positions_angstrom": [[1.878, 2.25, -17.409], [5.144, 4.12, -17.407], [-4.097, 5.073, -17.413], [-0.833, 6.948, -17.368], [-7.746, 7.649, -17.306], [1.484, 6.711, -17.312], [0.113, 9.08, -17.308], [2.83, 4.378, -17.311], [-0.437, 2.482, -17.276], [-4.498, 9.526, -17.3], [-1.78, 4.818, -17.239], [-3.154, 7.199, -17.268], [-7.089, 6.478, -15.509], [2.143, 5.537, -15.51], [-1.102, 3.619, -15.446], [-3.854, 8.376, -15.475], [4.482, 5.235, -15.386], [1.246, 3.37, -15.389], [-6.185, 8.644, -15.391], [-2.911, 10.519, -15.397], [-0.19, 5.792, -15.353], [-1.506, 8.105, -15.388], [-3.476, 3.935, -15.397], [-4.758, 6.178, -15.368], [-2.064, 6.32, -12.951], [-4.351, 9.912, -13.018], [-0.096, 2.504, -13.001], [2.131, 6.224, -12.901], [-6.552, 6.242, -12.89], [2.192, 3.682, -11.997], [6.481, 3.777, -11.973], [-2.205, 3.805, -11.969], [-4.305, 7.456, -11.952], [0.05, 7.537, -11.855], [2.193, 3.742, -9.34], [-0.007, 0.022, -9.318], [-2.168, 3.766, -9.303], [-4.34, 7.526, -9.288], [0.001, 7.519, -9.205], [2.175, 1.247, -8.421], [-4.33, 5.022, -8.404], [-2.179, 8.803, -8.414], [4.338, 5.022, -8.424], [0.02, 4.99, -8.418], [2.173, 1.255, -5.757], [-4.346, 5.018, -5.757], [-2.173, 8.782, -5.757], [4.346, 5.018, -5.757], [0.0, 5.018, -5.757], [-4.346, 7.528, -4.877], [-2.173, 3.764, -4.877], [0.0, 7.528, -4.877], [0.0, 0.0, -4.877], [2.173, 3.764, -4.877], [-4.346, 7.528, -2.212], [-2.173, 3.764, -2.212], [0.0, 7.528, -2.212], [0.0, 0.0, -2.212], [2.173, 3.764, -2.212], [2.173, 1.255, -1.332], [-4.346, 5.018, -1.332], [-2.173, 8.782, -1.332], [4.346, 5.018, -1.332], [0.0, 5.018, -1.332], [2.173, 1.255, 1.332], [-4.346, 5.018, 1.332], [-2.173, 8.782, 1.332], [4.346, 5.018, 1.332], [0.0, 5.018, 1.332], [-4.346, 7.528, 2.212], [-2.173, 3.764, 2.212], [0.0, 7.528, 2.212], [0.0, 0.0, 2.212], [2.173, 3.764, 2.212], [-4.346, 7.528, 4.877], [-2.173, 3.764, 4.877], [0.0, 7.528, 4.877], [0.0, 0.0, 4.877], [2.173, 3.764, 4.877], [2.173, 1.255, 5.757], [-4.346, 5.018, 5.757], [-2.173, 8.782, 5.757], [4.346, 5.018, 5.757], [0.0, 5.018, 5.757], [2.185, 1.296, 8.396], [-4.374, 5.025, 8.454], [-2.132, 8.771, 8.396], [4.337, 4.992, 8.454], [0.01, 5.025, 8.404], [-2.161, 3.772, 9.239], [-8.644, 7.516, 9.252], [-4.333, 7.577, 9.254], [2.14, 3.756, 9.364], [-0.023, 7.504, 9.366], [-4.3, 7.694, 11.904], [-8.529, 7.489, 11.901], [-2.093, 3.812, 11.91], [2.118, 3.678, 12.061], [-0.099, 7.525, 12.064], [4.399, 4.985, 12.43], [-4.348, 5.088, 12.433], [0.012, 5.027, 13.074], [-2.208, 8.884, 13.096], [-6.453, 8.705, 13.097], [4.57, 4.729, 14.742], [-4.49, 5.35, 14.746], [0.042, 5.043, 15.587], [-2.583, 9.598, 15.619], [-6.015, 8.032, 15.627], [-0.17, 9.51, 15.704], [3.779, 2.63, 15.709], [0.263, 0.591, 15.712], [-3.685, 7.462, 15.72], [-2.372, 5.284, 15.753], [-0.942, 2.836, 15.749], [2.461, 4.819, 15.759], [1.046, 7.242, 15.754], [-3.207, 3.166, 15.948], [0.708, 3.883, 17.506], [-0.619, 6.206, 17.506], [-1.992, 8.571, 17.564], [2.087, 1.523, 17.573], [-5.289, 6.76, 17.569], [5.38, 3.33, 17.564], [-3.886, 4.344, 17.729], [3.986, 5.748, 17.728], [3.032, 3.625, 17.758], [0.311, 8.348, 17.748], [-0.216, 1.74, 17.758], [-2.94, 6.468, 17.764], [-0.899, 2.92, 19.581], [-3.614, 7.635, 19.587], [2.357, 4.803, 19.581], [-0.369, 9.511, 19.576], [0.463, 0.577, 19.581], [-2.264, 5.286, 19.584], [3.707, 2.454, 19.579], [0.994, 7.168, 19.573], [0.046, 5.044, 19.484], [-2.674, 9.754, 19.536], [-3.212, 3.162, 19.659], [-5.925, 7.864, 19.547], [-0.635, 6.222, 21.432], [5.334, 3.406, 21.446], [-3.904, 4.351, 21.511], [2.082, 1.514, 21.454], [0.728, 3.867, 21.431], [-1.987, 8.569, 21.441], [3.995, 5.736, 21.509], [-5.24, 6.678, 21.456], [0.309, 8.335, 21.476], [-0.218, 1.752, 21.488], [-2.935, 6.457, 21.495], [3.029, 3.627, 21.486], [-0.371, 9.512, 23.364], [-0.914, 2.934, 23.368], [-3.617, 7.63, 23.382], [2.35, 4.811, 23.368], [0.996, 7.157, 23.36], [0.462, 0.564, 23.364], [-2.26, 5.276, 23.384], [3.716, 2.441, 23.364], [-5.923, 7.856, 23.348], [0.046, 5.047, 23.313], [-2.671, 9.746, 23.322], [-3.22, 3.163, 23.4]]}}], "notes_on_the_results": {"notes": ["in cells 1 and 2 the two interfaces together are rich in the semiconductor's anions, as the search could choose among a face's endings and add atoms; a real contact with fewer to draw on could have another barrier", "at electron barriers under 0.16 eV the Fermi level is inside r²SCAN's own conduction band, whose electrons may hold the barrier up", "the search could add or remove atoms at the chemical potentials given, as if from a reservoir, and the interface energy includes what that gained; had the two crystals been their only source, with pure elements left over, the same cells would give 1.49 J/m², or less if those elements reacted in turn", "the calculated gap is 0.2 to 0.4 eV narrower than the measured one"]}, "run_times": ["structure search with the learned potential PET-MAD, 3 runs (99 to 166 atoms): 666 to 1,262 s each on 16 vCPUs (AMD EPYC).", "r²SCAN relaxation in our DFT code, 3 runs (99 to 166 atoms): 128 to 355 s each on 16 vCPUs (AMD EPYC).", "r²SCAN single point in our DFT code (99 atoms): 339 s on 16 vCPUs (AMD EPYC).", "r²SCAN single point in our DFT code, 2 runs (155 to 166 atoms): 233 to 386 s each on 60 vCPUs (AMD EPYC, Intel Xeon)."]}